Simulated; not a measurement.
{"formula": "La2NiPdO6", "space_group": "P2_1/c", "property": "magnetic ordering temperature, exchange couplings and magnons", "method": {"name": "r²SCAN+U (U = 2.4 eV on Ni) fit to collinear orders' energies, with a classical Monte Carlo", "program": "The DFT code and UppASD 6.0.2", "known_error": "On oxides and fluorides with a U it was mostly too low, and came within a quarter of the measured ordering temperature for 7 of 9 in our first test but only 1 of 11 in a second, where it gave 0.1 to 2 times the measured one, and it was far too high for a ferromagnetic iodide."}, "notes": ["The couplings are from the energies of collinear orders, with the relaxed crystal held. 17 runs were made, in cells of up to 40 atoms. The k-meshes have 16 to 36 points.", "The magnons are from linear spin-wave theory without anisotropy.", "The Curie–Weiss temperature is much rougher than an ordering temperature, and can have the wrong sign where couplings compete.", "A coupling's neighbours are the number of such pairs that an atom of its first site has, on average.", "With the same couplings, quantum spins S would have mean-field and Curie–Weiss temperatures (S + 1)/S times as large as these classical ones.", "With a U the couplings and magnons may still be too strong. Classical spins order too low, which can hide that in the temperature.", "The remaining notes are on the crystal's structure and ground state.", "In our tests on oxides of divalent Mn or Ni, the gap in r²SCAN with a U was mostly too narrow, by up to 1.8 eV.", "r²SCAN+U can choose the wrong magnetic order, or give one to a crystal that really has none."], "structure": {"cell": {"a": 5.564, "b": 5.619, "c": 9.641, "beta": 125.22}, "sites": [["La", "4e", 0.2403, 0.0441, 0.7495], ["Ni", "2a", 0, 0, 0], ["Pd", "2d", 0.5, 0, 0.5], ["O", "4e", 0.167, 0.2079, 0.4559], ["O", "4e", 0.2488, 0.7116, 0.4555], ["O", "4e", 0.3342, 0.0171, 0.2516]], "relaxed_in": "r²SCAN+U (U = 2.4 eV on Ni)", "starting_structure": "a calculated one from the Alexandria database"}, "values": {"neel_temperature_K": 50, "mean_field_temperature_K": 77, "curie_weiss_temperature_K": -79, "model_keeps_the_order": true, "magnon_bandwidth_meV": 20, "fastest_magnon_speed_km_per_s": 14, "mean_spins_with_what_they_induce_μB": {"Ni": 2.0}, "chief_couplings": [{"pair": "Ni–Ni", "distance_Å": 5.58, "neighbours": 2, "spins": "opposed", "J_meV": -0.73}, {"pair": "Ni–Ni", "distance_Å": 5.58, "neighbours": 4, "spins": "opposed", "J_meV": -0.13}, {"pair": "Ni–Ni", "distance_Å": 5.58, "neighbours": 4, "spins": "parallel", "J_meV": -0.07}, {"pair": "Ni–Ni", "distance_Å": 7.88, "neighbours": 2, "spins": "opposed", "J_meV": -2.92}, {"pair": "Ni–Ni", "distance_Å": 7.91, "neighbours": 2, "spins": "opposed", "J_meV": -6.2}]}, "ground_state": {"method": "r²SCAN+U", "program": "dft", "energy_above_hull_meV_per_atom": 0, "magnetic_order": "antiferromagnetic"}, "notes_on_the_results": {"notes": ["They are fitted to E = −Σ J e·e over pairs of unit vectors, so a positive J favours parallel spins. There are 6 couplings, out to 7.9 Å, which take in those of longer bonds. Of the couplings, 1 is too small to tell from none, and taken as none. The fit has no separate term for one bond within that reach, at 7.91 Å, so its coupling is either missing or taken in by others. The fit misses the energies by 0.12 meV per spin, where those energies span 20 meV per spin.", "All of one atom's couplings add up to: Ni +19.9 meV. In such a sum each counts as positive where it favours this order. In the model, parallel spins lie 20 meV per spin above this order, with the structure held.", "In the model this order is stable against every small turn, so no spiral, canting or other order lies lower."]}, "run_times": {"this_property": ["r²SCAN+U single point, 16 runs (spin-polarised): from 7 s (40 atoms, 16 k-points) to 56 s (40 atoms, 18 k-points) on 16 vCPUs, summing to 7.2 min.", "r²SCAN+U single point (20 atoms, 36 k-points, spin-polarised): 27 s on 4 vCPUs (Intel Xeon).", "UppASD, classical Heisenberg Monte Carlo temperature scan with the model's ground state and spin waves (4 spins and 28 couplings per cell, supercells of some thousands of spins): 18 s on 16 vCPUs (AMD EPYC).", "Together these used 2.0 vCPU-hours."]}}